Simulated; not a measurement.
{"formula": "Np2Zr2O5Se2", "space_group": "I4/mmm", "property": "band gap", "method": {"name": "HSE06, without phonons or spin–orbit coupling", "program": "dft", "known_error": "We have no test on such magnets, and in our tests on four magnetic dioxides of actinides HSE06 missed the measured gap by 0.3 eV on average."}, "notes": ["Spin–orbit coupling, which is left out, splits a partly filled f shell, and may change this gap markedly.", "Coordinates of k are in the reciprocal axes of the conventional cell.", "The remaining notes are on the crystal's structure and ground state.", "A partly filled 5f shell has several states in r²SCAN, and a calculation can end in one that is up to 0.1 eV per atom above the lowest, with another gap and another ranking of the magnetic orders.", "The ground state's moments on neptunium are the spins alone, without the orbital moments that spin–orbit coupling brings. The real moments on neptunium, and their order, may be quite different, or they may vanish.", "r²SCAN puts the filled 5f levels of neptunium too high and the empty ones too low, so the real gap may be much wider than r²SCAN's, as it was by 1.5 to 2 eV in our tests of three dioxides.", "r²SCAN can choose the wrong magnetic order, or give one to a crystal that really has none."], "caution": "The crystal's structure or ground state is in some doubt; see the notes after the results.", "values": {"band_gap_eV": 1.56, "gap_type": "direct", "valence_top_at": "zone-boundary point k = (0, 0, 1)", "conduction_bottom_at": "zone-boundary point k = (0, 0, 1)", "least_direct_gap_eV": 1.56, "band_gap_with_spin_orbit_eV": null}, "structure": {"cell": {"a": 4.039, "c": 24.627}, "sites": [["Np", "4e", 0, 0, 0.334], ["Zr", "4e", 0, 0, 0.0793], ["O", "2a", 0, 0, 0], ["O", "8g", 0, 0.5, 0.1013], ["Se", "4e", 0, 0, 0.2055]], "relaxed_in": "r²SCAN", "starting_structure": "a calculated one from the Alexandria database"}, "ground_state": {"method": "r²SCAN", "program": "dft", "energy_above_hull_meV_per_atom": 21, "band_gap_eV": 0.93, "band_gap_with_spin_orbit_eV": 0.75, "magnetic_order": "ferromagnetic", "kind_of_order_is_decided_in_this_method": false}, "notes_on_the_results": {"notes": ["Both edges belong to the majority spin.", "The valence bands are as high at Γ, to within 0.01 eV.", "HSE06 with spin–orbit coupling isn't set up here for magnets. The change that the coupling makes in r²SCAN would leave a gap of 1.38 eV, but what it does to this partly filled shell there needn't hold in HSE06.", "The remaining notes are on the crystal's structure and ground state.", "A distortion to a lower symmetry strains the crystal by up to 0.4% and shifts atoms by up to 0.03 Å, which is averaged out in the structure that is given."]}, "run_times": {"this_property": ["HSE06 single point with band energies, 2 runs (11 atoms, 35 k-points, bands at 9 k-points, spin-polarised): 4.8 to 6.8 min each on 16 vCPUs (Intel Xeon).", "PBEsol+U single point, 2 runs (11 atoms, 20 k-points, spin-polarised): 21 to 40 s each on 4 vCPUs (Intel Xeon).", "PBEsol+U search for the lowest filling of the orbitals (11 atoms, 20 k-points, spin-polarised, light settings): 36 s on 4 vCPUs (Intel Xeon).", "Together these used 3.2 vCPU-hours."]}}